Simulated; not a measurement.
{"formula": "BiHgSbS4", "space_group": "C2/m", "property": "electric field gradients and quadrupole couplings", "method": {"name": "r²SCAN+rVV10", "program": "dft", "known_error": "These runs use's own PAW data, which differ from the ground state's."}, "notes": ["Spin–orbit coupling is left out, which can move the gradients at and beside Bi, Hg and Sb. In our tests it moved some heavy elements' by next to nothing, and Bi's in Bi₂Se₃ by over half.", "The remaining notes are on the crystal's structure and ground state.", "Without spin–orbit coupling, the gap in r²SCAN+rVV10 of a compound of Pb, Bi or Po can be far wider than the real one, as it is in PbTe and Bi₂Te₃.", "With spin–orbit coupling a gap in r²SCAN+rVV10 is usually too narrow, so it needn't be nearer the real one than the gap without."], "values": {"sites": {"Bi": {"Vzz_1e21_V_per_m2": -16.4, "asymmetry": 0.29, "Vzz_axis": "towards a neighbouring S", "isotope": "209Bi", "quadrupole_coupling_size_MHz": 167, "highest_NQR_line_MHz": 27.7}, "Hg1": {"Vzz_1e21_V_per_m2": -63.0, "asymmetry": 0.08, "isotope": "201Hg", "quadrupole_coupling_size_MHz": 589, "highest_NQR_line_MHz": 295}, "Hg2": {"Vzz_1e21_V_per_m2": -61.8, "asymmetry": 0.1, "isotope": "201Hg", "quadrupole_coupling_size_MHz": 579, "highest_NQR_line_MHz": 290}, "Sb": {"Vzz_1e21_V_per_m2": -21.8, "asymmetry": 0.03, "isotope": "121Sb", "quadrupole_coupling_size_MHz": 286, "highest_NQR_line_MHz": 85.9}, "S1": {"Vzz_1e21_V_per_m2": 7.62, "asymmetry": 0.22, "isotope": "33S", "quadrupole_coupling_size_MHz": 12.8, "highest_NQR_line_MHz": 6.45}, "S2": {"Vzz_1e21_V_per_m2": 8.23, "asymmetry": 0.0, "isotope": "33S", "quadrupole_coupling_size_MHz": 13.8, "highest_NQR_line_MHz": 6.9}, "S3": {"Vzz_1e21_V_per_m2": 7.44, "asymmetry": 0.2, "isotope": "33S", "quadrupole_coupling_size_MHz": 12.5, "highest_NQR_line_MHz": 6.29}, "S4": {"Vzz_1e21_V_per_m2": 4.47, "asymmetry": 0.05, "isotope": "33S", "quadrupole_coupling_size_MHz": 7.5, "highest_NQR_line_MHz": 3.75}}}, "structure": {"cell": {"a": 14.295, "b": 4.007, "c": 14.074, "beta": 118.98}, "sites": [["Bi", "4i", 0.2254, 0, 0.368], ["Hg", "2a", 0, 0, 0], ["Hg", "2c", 0, 0, 0.5], ["Sb", "4i", 0.3487, 0, 0.1325], ["S", "4i", 0.006, 0, 0.8349], ["S", "4i", 0.1564, 0, 0.6714], ["S", "4i", 0.306, 0, 0.9386], ["S", "4i", 0.3742, 0, 0.572]], "relaxed_in": "r²SCAN+rVV10", "starting_structure": "a calculated one, made by putting other elements into a structure from the Materials Project or the Crystallography Open Database and relaxing it with the learned potential PET-OMat"}, "ground_state": {"method": "r²SCAN+rVV10", "program": "dft", "energy_above_hull_meV_per_atom": 5, "magnetic_order": "none"}, "notes_on_the_results": {"notes": ["The gradients are for atoms at rest. Vzz is the tensor's principal value of largest size. A coupling is the size of eQVzz/h, for the isotope's tabulated quadrupole moment Q (Stone, IAEA, INDC(NDS)-0833, 2021, and for Bi arXiv:2503.19488). A site's number counts its element's sites in the structure's order.", "By Löwdin's projections in the DFT code, Bi's p orbital along the axis of Vzz holds 0.75 electrons, and the two across it 0.72 each on average. These counts move charge from anions to cations, so they compare only between sites with like neighbours, and to about 0.03 electron. In our tests an imbalance of under 0.2 electron followed the gradient poorly.", "We haven't compared a gradient at Hg1 and Hg2 with measurement, so the known error doesn't cover it."]}, "run_times": {"this_property": ["r²SCAN+rVV10 single point with electric field gradients (14 atoms, 135 k-points): 73 s on 4 vCPUs (Intel Xeon).", "r²SCAN+rVV10 single point (14 atoms, 135 k-points): 31 s on 16 vCPUs (Intel Xeon).", "Together these used 13 vCPU-minutes."]}}